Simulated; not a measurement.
{"formula": "Mg3GaSn2", "space_group": "Cmmm", "property": "optical response and colour of a metal", "method": {"name": "r²SCAN", "program": "dft", "known_error": "In our tests on 21 metals, its reflectance near 633 nm missed the measured one by 4 percentage points in the median, but by 19 to 28 in copper, TiN and AuAl₂, and in an earlier test by 38 in VN."}, "notes": ["The spectrum is that of independent particles, without local fields or spin–orbit coupling. The free electrons' damping isn't calculated, but taken as 0.1 eV. The transitions between bands are smeared by 0.1 eV, and their lifetimes, which would smooth peaks and dips, are left out.", "A reflectance is a flat surface's at normal incidence, and the colour is that of its mirror reflection in daylight. They and ε are means over polarisations. The film is free-standing and has that mean ε, and the sunlight is AM1.5G. The sphere is far smaller than the wavelength, and a value for a range is a mean over photon energy.", "The lowest plasmon is taken as the first energy at which ε₁ rises through zero with an ε₂ under 2, or under 5 if that zero is sharp. The strongest peak of energy loss can lie far higher. Over 8 eV ε₁ often grazes zero, so the plasmon can be many eV wide, and another zero could have counted. Its energy hasn't been tested against measurement.", "The remaining notes are on the crystal's structure and ground state.", "r²SCAN puts grey tin, the reference for Sn, about 0.1 eV per atom too far below white tin, the metal (against the real difference in Mehl et al., arXiv:2010.07168). So a metal's formation energy can be about 0.1 eV too high for each Sn atom, as our fit to measured intermetallics also finds, with a wide scatter. That changes its energy above the hull only where elemental Sn is a competing phase."], "structure": {"cell": {"a": 4.269, "b": 14.299, "c": 4.298}, "sites": [["Mg", "2a", 0, 0, 0], ["Mg", "4j", 0, 0.1645, 0.5], ["Ga", "2c", 0.5, 0, 0.5], ["Sn", "4i", 0, 0.3422, 0]], "relaxed_in": "r²SCAN", "starting_structure": "a calculated one from the Alexandria database"}, "values": {"unscreened_plasma_energy_of_free_electrons_eV": 7.25, "least_unscreened_plasma_energy_over_polarisations_eV": 6.79, "polarisation_of_plasmon_and_onset": "along b", "lowest_plasmon_eV": 13.01, "interband_onset_eV": null, "reflectance_percent": {"450 nm": 80, "550 nm": 77, "633 nm": 74, "650 nm": 73}, "permittivity_at_633_nm": {"ε1": -20, "ε2": 32}, "interband_ε2": {"0.5 eV": 114, "0.75 eV": 55, "1 eV": 41, "1.25 eV": 37, "1.5 eV": 36, "2 eV": 30, "3 eV": 12, "5 eV": 2.3}, "plasmonic_quality_−ε1/ε2_at_633_nm": 0.62, "colour_CIELAB": {"L*": 90, "a*": -2, "b*": -3, "C*": 3}, "sunlight_absorbed_by_an_opaque_piece_percent": 22, "daylight_through_a_10_nm_film_percent": 11, "width_of_hyperbolic_range_eV": 0.0, "absorption_of_a_small_sphere_in_water_um2_per_um3": {"400 to 700 nm": 6.5, "700 to 1350 nm": 3.0}, "mean_interband_ε2_from_800_to_2500_nm": 49}, "ground_state": {"method": "r²SCAN", "program": "dft", "energy_above_hull_meV_per_atom": 119, "magnetic_order": "none"}, "notes_on_the_results": {"notes": ["The free electrons' plasma energy is 7.25 eV (7.1 along a, 7.8 along b and 6.8 along c). The plasmon is given for light polarised along b, where the crystal conducts best. With the transitions between bands, the lowest plasmon lies at 13.01 eV, where that polarisation's ε₁ rises through zero and ε₂, with the free electrons' part, is 0.11.", "For light polarised along b, the ε₂ of the transitions between bands is already over 1 at 0.3 eV, the lowest energy that is looked at, so no onset is given. A clear window, in which it stays under 1 just above the plasmon, is looked for only where the plasmon lies under 5 eV.", "At 633 nm, by axis, ε is −8.5 + 38i along a, −40 + 24i along b and −11 + 33i along c. Depending on the polarisation, it reflects 67% along a, 86% along b and 68% along c, a contrast of 18 points by the unrounded values.", "The absorption of a small sphere of it in water has no strong, clear peak between 0.5 and 5 eV, but rises to 69 μm² per μm³ by 5 eV. The sphere's plasmon needs ε₁ near −3.5 and a small ε₂.", "From 1.49 eV to 1.82 eV, ε₁ is negative for one polarisation and positive for another. But to count as hyperbolic it has to be larger in size than ε₂ in both, and no such range is 0.05 eV wide. Within that stretch it comes nearest at 1.72 eV, where ε is 2.3 + 34i along a, −48 + 34i along b and −13 + 35i along c.", "The remaining notes are on the crystal's structure and ground state.", "The crystal's relaxation began in space group C2/m with 6 atoms in the primitive cell, and ended within 0.03 Å of the higher symmetry of space group Cmmm."]}, "run_times": {"this_property": ["r²SCAN single point with independent-particle optics (6 atoms, 450 k-points, 225-point k-mesh for the optics, 76 bands, k·p interpolation between the k-points): 81 s on 4 vCPUs (AMD EPYC)."]}}